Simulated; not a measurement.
{"formula": "Pr2NiO4", "space_group": "P4_2/ncm", "property": "lattice thermal conductivity", "of": {"temperature_K": 600}, "method": {"name": "the phonons' Boltzmann equation with three-phonon, four-phonon and isotope scattering but none by spins, and wave-like tunnelling between branches, on forces from r²SCAN+U", "program": "Our DFT code, phono3py 4.13 and FourPhonon 1.3, with our own scripts for the force constants", "known_error": "In our tests near 300 K, some in PBEsol, crystals that were too anharmonic for this method or had imaginary modes came out at 0.3 to 4 times the measured value."}, "notes": ["Wavevectors q are in the reciprocal axes of the conventional cell.", "Our tests of these vibrations against measurement had no crystal with a partly filled 4f shell in the core.", "The remaining notes are on the crystal's structure and ground state.", "Pr is calculated as trivalent, with its 4f electrons held in the core, so their moment and levels are left out. Its PAW file is pslibrary's, regenerated with an added f projector that was set by agreement with VASP.", "Pr's filled 4f level can really lie above the anions' bands, and narrow the gap greatly.", "In our tests on oxides of divalent Mn or Ni, the gap in r²SCAN with a U was mostly too narrow, by up to 1.8 eV.", "r²SCAN+U can choose the wrong magnetic order, or give one to a crystal that really has none."], "caution": "Some of these results are doubtful; see the notes after them.", "structure": {"origin_choice": 2, "cell": {"a": 5.518, "c": 12.312}, "sites": [["Pr", "8i", 0.0125, 0.0125, 0.1361], ["Ni", "4c", 0, 0, 0.5], ["O", "4a", 0.75, 0.25, 0], ["O", "4e", 0.25, 0.25, 0.4781], ["O", "8i", 0.0426, 0.0426, 0.6776]], "relaxed_in": "r²SCAN+U (U = 2.4 eV on Ni)", "starting_structure": "a measured one from the Crystallography Open Database"}, "values": {"conductivity_W_per_m_K": null}, "ground_state": {"method": "r²SCAN+U", "program": "our DFT code", "energy_above_hull_meV_per_atom": 10, "magnetic_order_without_4f_moments": "antiferromagnetic"}, "notes_on_the_results": {"notes": ["The conductivity isn't settled, since at 600 K the calculated widths of its phonons are on average 9.6% of their frequencies, and we trust this perturbation theory only up to 8%. The fitted force constants give no imaginary phonon.", "The solution itself came to 2.05 W/(m K), as a mean over directions. That and the figures below may be far off, and count as no values. In our tests, crystals that were too anharmonic mostly came out at 0.4 to 0.9 times their measured conductivities, but CuI at 4 times. The force constants were fitted to the forces in 50 randomly displaced supercells, with Born charges found by perturbation theory in our DFT code with PBEsol+U, on the crystal as relaxed in that, with a U of 6.2 eV on Ni.", "By direction, the solution came to 1.98 W/(m K) in the plane of a and b, and 2.17 along c.", "The forces are those of the antiferromagnetic state that was calculated, at 0 K. Its spins then have less symmetry than the crystal, so the fit averages the force constants over their domains, and misses the harmonic forces by 0.3%. Heat that the spins carry is left out, and so is their scattering of phonons. That scattering would lower the lattice's part, above all where the spins are disordered. In our test at 300 K, MnF₂, MnO and MnTe, and NiO and Fe₂O₃ with a U, came out at 0.7 to 1.4 times their measured conductivities, but Cr₂O₃ at 3.4 times.", "The heat capacity is 2.94 MJ/(m³ K). In displacements as large as classical thermal motion's, the cubic forces are 21% of the harmonic ones. The strongest bonds set that figure, which says little of a loosely held atom. Over all the modes, most of which carry little heat, the phonons' widths are on average 9.6% of their frequencies. Four-phonon collisions make 16% of the scattering of those that carry the heat.", "Half of the heat is carried by phonons below 65 cm⁻¹, and nine tenths below 342, in a spectrum that reaches 701. Half is carried by free paths of over 5.4 nm, in modes that hold 0.85% of the heat capacity. Half is carried by phonons that are faster than 2.8 km/s, and half by those that live longer than 2.0 ps. These medians follow whichever modes still carry the heat, so more scattering can raise them.", "By frequency, in steps of 100 cm⁻¹ from zero, the shares of the heat are 71, 10, 7, 3, 1 and 4%, with 4% above 600. By branch, counted from the lowest at each wavevector, the first 6 carry 16, 20, 13, 5, 12 and 2%, and the other 78 together 32%.", "These are the 8 modes with the largest shares of the heat on this mesh of 243 wavevectors, each with its number of equivalent wavevectors, its frequency, speed and lifetime, and their joint share: branch 1 at q = (1/9, 0, 0), ×4, 21 cm⁻¹, 3.1 km/s, 22 ps, 5.0%; branch 2 at q = (1/9, 0, 0), ×4, 26 cm⁻¹, 3.8 km/s, 14 ps, 4.6%; branch 5 at q = (1/9, 0, 1/3), ×8, 66 cm⁻¹, 5.7 km/s, 2.7 ps, 4.4%; branch 2 at q = (1/9, 0, 1/3), ×8, 38 cm⁻¹, 3.4 km/s, 7.2 ps, 4.2%; branch 2 at q = (1/9, 1/9, 0), ×4, 30 cm⁻¹, 3.1 km/s, 13 ps, 2.6%; branch 5 at q = (1/9, 1/9, 1/3), ×8, 77 cm⁻¹, 5.3 km/s, 2.0 ps, 2.5%; branch 5 at q = (0, 0, 1/3), ×2, 57 cm⁻¹, 6.2 km/s, 3.7 ps, 2.4%; branch 1 at q = (1/9, 0, 1/3), ×8, 30 cm⁻¹, 2.8 km/s, 5.9 ps, 2.3%. The modes nearest Γ also stand for the longer waves that the mesh misses, so their shares, and those of the lowest frequencies, depend on the mesh. The four-phonon rates are sampled at random, so the lifetime and share of a mode that is scattered mostly that way can be far off.", "It would be 12% higher without four-phonon scattering, the same with one isotope of each element, and 1% lower by relaxation times, which treat every collision as resisting the flow. Tunnelling between modes gives 38% of it, or 0.77 W/(m K), which is left out of the shares of the heat above. Our own correction for the longest sound waves, which phono3py's mesh samples poorly, gives 9% of the conductivity. In grains of 100 nm, whose walls scatter every phonon, it is 1.88 W/(m K), or 92% as much. That includes 0.77 W/(m K) of tunnelling, which was calculated again with the walls' scattering added to the modes' widths. Of the heat in those grains, tunnelling aside, half is carried below 70 cm⁻¹ and nine tenths below 405, and the lowest three branches carry 44%. With tunnelling, the conductivity within such a grain is 1.82 W/(m K) along a, 1.82 along b and 1.99 along c. Tunnelling isn't calculated again for the mean values without four-phonon scattering and with one isotope of each element, but is held at 0.77 W/(m K).", "By the fitted force constants, the lowest optical mode at Γ is 74 cm⁻¹, moving the atoms mostly perpendicular to c, with 75% of its kinetic energy on Pr, 15% on Ni and 10% on O; and the lowest mode of the waves that double the cell, at Z, is 42 cm⁻¹, moving the atoms mostly perpendicular to c, with 73% of its kinetic energy on Pr, 14% on O and 13% on Ni. A mode can be low because its atoms are heavy, so these shares needn't show which atom is held most loosely.", "At 600 K its phonons are strongly damped. Heat then also shifts their frequencies, which is left out, and can change the value by a third or more. The 4f levels of Pr, which scatter phonons and hold heat in a real crystal, are left out.", "A separate calculation of its harmonic spectrum, by frozen waves, found no imaginary mode at its own wavevectors."]}, "run_times": {"this_property": ["Drawing of randomly displaced supercells: 2 s on 4 vCPUs (AMD EPYC).", "Our DFT code, r²SCAN+U single point, 54 runs (spin-polarised): from 15 s (84 atoms, 2 k-points) to 2.3 min (140 atoms, 2×2×2 k-mesh) on 16 vCPUs, summing to 38 min.", "Our DFT code, PBEsol+U single point (28 atoms, 32 k-points, spin-polarised): 46 s on 4 vCPUs (AMD EPYC).", "Our DFT code, PBEsol+U single point (28 atoms, 100 k-points, spin-polarised): 32 s on 16 vCPUs (AMD EPYC).", "Our DFT code, PBEsol+U relaxation (28 atoms, 32 k-points, spin-polarised, 7 steps): 2.0 min on 16 vCPUs (AMD EPYC).", "Our DFT code, PBEsol+U single point with band energies, 2 runs (28 atoms, 100 k-points, spin-polarised): 40 s (bands at 25 k-points) and 44 s (bands at 89 k-points) on 16 vCPUs (AMD EPYC).", "Our DFT code, PBEsol+U DFPT permittivity and Born charges with their ground state (28 atoms, 48 k-points, 192-point k-mesh for the field's response in a reduced basis, spin-polarised): 9.4 min on 16 vCPUs (AMD EPYC).", "phono3py and FourPhonon, phonon Boltzmann transport with three-phonon scattering and randomly sampled four-phonon processes, after a fit of force constants to given forces (28 atoms, 243 three-phonon q-points): 5.1 min on 16 vCPUs (AMD EPYC).", "Together these used 15 vCPU-hours."]}}